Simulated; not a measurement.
{"formula": "Hf5CoZn4", "space_group": "P4/mmm", "property": "orbital make-up of the electronic states", "method": {"name": "r²SCAN, with Löwdin's projections of the states", "program": "our DFT code", "known_error": "In our tests on 61 crystals, our DFT code and VASP agreed within 0.05 eV on a centre and 1 point on a share nine times in ten, but another choice of orbitals often changes a share by 10 to 60% of itself, and typically moves a centre by 0.1 eV, or by 0.3 for an early metal's d and 0.7 for a metal's p."}, "notes": ["Our DFT code projects the states on free atoms' orbitals, made orthogonal by Löwdin's method, and our own script averages over energy, so counts and shares are approximate.", "A shell's centre is the mean energy of the middle 80% of its filled states, over all its element's atoms, and its marks are the means around their 10% and 90% points. Its count includes its share of the bonds, so a formally empty shell has one too.", "In our tests against measurement (in arXiv:1505.05245 and arXiv:2007.11150), r²SCAN put the d states of Zn and Cd 1.6 to 3.2 eV too high.", "Energies are from the Fermi level, and states are counted down to −12 eV, or −17 for Hf 5d and Zn 3d. A shell may have gaps between its marks, so its centre is a mean and needn't be a level. Weight in a distant band can pull a mark far out, and the centre too.", "Densities of states are of both spins, and are converged to about 5%, except beside narrow peaks and in dips. Those at the Fermi level are averaged over about 0.1 eV, so beside a steep edge they take in its tail.", "The rest of the states lies in shells that aren't named, such as most elements' outer s, or in no orbital, as between the atoms. Most metals' empty p shells aren't projected on, so their neighbours' counts and shares take in part of that weight.", "These states are calculated without spin–orbit coupling, which would split Hf 5d.", "The remaining notes are on the crystal's structure and ground state.", "r²SCAN puts the magnetic metals Cr, Fe and Co too low in energy beside many of their compounds, so one that has been made can seem unstable, most of all where that element is among its competing phases.", "r²SCAN can give a metal moments that are too large, or that the real one lacks, and can choose the wrong order."], "caution": "The crystal's structure or ground state is in some doubt; see the notes after the results.", "values": {"filled_shells": {"Hf 5d": {"electrons_per_atom": 3.5, "centre_eV": -2.06, "lower_mark_eV": -5.3, "upper_mark_eV": -0.4}, "Co 3d": {"electrons_per_atom": 7.7, "centre_eV": -2.52, "lower_mark_eV": -3.8, "upper_mark_eV": -1.4}, "Zn 3d": {"electrons_per_atom": 9.9, "centre_eV": -7.42, "lower_mark_eV": -7.6, "upper_mark_eV": -7.2}}, "states_at_the_fermi_level_per_eV_per_atom": 0.62, "mean_states_per_eV_per_atom_in_ranges_from_the_fermi_level": {"−1.5 to 0 eV": 0.7, "−0.3 to 0 eV": 0.56, "0 to 0.3 eV": 0.38, "0 to 1.5 eV": 0.61}, "shares_at_the_fermi_level_percent": {"Hf 5d": 78, "Co 3d": 7, "Zn 3d": 1, "the rest": 14}, "states_at_the_fermi_level_per_eV_per_atom_of_its_element": {"Hf 5d": 0.96, "Co 3d": 0.42, "Zn 3d": 0.013}}, "structure": {"cell": {"a": 3.25, "c": 16.396}, "sites": [["Hf", "1a", 0, 0, 0], ["Hf", "2g", 0, 0, 0.2026], ["Hf", "2g", 0, 0, 0.4058], ["Co", "1d", 0.5, 0.5, 0.5], ["Zn", "2h", 0.5, 0.5, 0.1012], ["Zn", "2h", 0.5, 0.5, 0.3043]], "relaxed_in": "r²SCAN", "starting_structure": "a guess, made by putting other elements into a known structure and scaling its cell"}, "ground_state": {"method": "r²SCAN", "program": "our DFT code", "energy_above_hull_meV_per_atom": 21, "magnetic_order": "ferromagnetic", "kind_of_order_is_decided_in_this_method": false}, "notes_on_the_results": {"notes": ["Within 1.5 eV of the Fermi level the density of states, per eV and atom and averaged over about 0.1 eV, is highest (0.94) at +1.20 eV. Within 1.5 eV of the Fermi level it is lowest (0.23) at +0.30 eV.", "The remaining notes are on the crystal's structure and ground state.", "The magnetic order is undecided, since the lowest states are too close to rank with confidence."]}, "run_times": {"this_property": ["Our DFT code, r²SCAN single point with density of states (10 atoms, 363 k-points, 1,600-point k-mesh for the density of states, spin-polarised): 43 s on 16 vCPUs (AMD EPYC)."]}}